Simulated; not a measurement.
{"formula": "RbTi2(PO4)3", "space_group": "R-3c", "property": "relaxed structure and ground state", "method": {"name": "r²SCAN", "program": "dft", "in_general": "The crystal is relaxed with density functional theory in a plane-wave PAW code, using r²SCAN, a meta-GGA functional, with spin. DFT starts from a learned potential's guess (PET-MAD or PET-OMat) where that lies near the starting structure, and from the starting structure too where the guess goes far. A few collinear magnetic orders are tried wherever a moment survives, and the relaxation keeps the starting symmetry unless such an order lowers it. All this is at 0 K, for perfectly ordered crystals, without zero-point energy, spin–orbit coupling, a Hubbard U or long-range dispersion forces."}, "values": {"volume_Å3_per_atom": 13.18, "density_g_per_cm3": 3.26, "formation_energy_eV_per_atom": -2.789, "cohesive_energy_eV_per_atom": 5.81, "band_gap_eV": 3.18, "least_direct_gap_eV": 3.2, "magnetic_order": "none"}, "structure": {"cell": {"a": 8.335, "c": 23.659}, "sites": [["Rb", "6b", 0, 0, 0], ["Ti", "12c", 0, 0, 0.1511], ["P", "18e", 0.2794, 0, 0.25], ["O", "36f", 0.0314, 0.2011, 0.898], ["O", "36f", 0.0657, 0.2121, 0.1995]], "relaxed_in": "r²SCAN", "starting_structure": "a measured one from the Crystallography Open Database", "before_relaxation": {"space_group": "R-3c", "cell": {"a": 8.29, "c": 23.53}, "sites": [["Rb", "6b", 0, 0, 0], ["Ti", "12c", 0, 0, 0.1514], ["P", "18e", 0.2804, 0, 0.25], ["O", "36f", 0.0304, 0.2008, 0.8982], ["O", "36f", 0.0657, 0.2126, 0.1993]]}}, "measured": ["Measured at 295 K: a = 8.290 Å and c = 23.530 Å (Duhlev, Acta Crystallographica C, 1994; COD 2010095). The relaxed volume is 1.6% larger. In the measured cell, the relaxed fractional coordinates put every atom within 0.01 Å of its measured place."], "notes_on_the_results": {"notes": ["Relaxed RbTi₂(PO₄)₃: space group R-3c, 36 atoms in the primitive cell, 13.18 Å³ per atom, 3.26 g/cm³", "Neighbours: Rb has 12 O (6 at 2.88 and 6 at 3.39 Å) [6 more O at 4.02 Å]. Ti has 6 O (3 at 1.94 and 3 at 1.95 Å) [TiO₆ octahedron, angles 87 to 97°]. P has 4 O at 1.53 Å. O1 has 1 P at 1.53 Å, 1 Ti at 1.95 Å (P–O–Ti 160°) and 1 Rb at 2.88 Å. O2 has 1 P at 1.53 Å, 1 Ti at 1.94 Å (P–O–Ti 143°) and 1 Rb at 3.39 Å. The shortest Rb–Ti distance is 3.57 Å and Rb–P 3.61 Å.", "Formation energy: −2.789 eV per atom, from bcc Rb (space group Im-3m), ω-Ti (space group P6/mmm, lower in r²SCAN than its usual form), black P (space group Cmce; measured enthalpies usually start from red P or else from white P, which lies higher) and O₂ molecules.", "Magnetism: no moments survive from a start with parallel spins.", "Band gap (r²SCAN): 3.18 eV, indirect, from Γ to a point near k = (0, 0, 0.9). At their nearest, the two edges' k-points lie 0.24 Å⁻¹ apart. The least direct gap is 3.20 eV, at a point near k = (0, 0, 0.63). Here k is in the reciprocal axes of the conventional cell."]}, "run_times": {"this_calculation": ["The learned potential PET-MAD, first guess at the structure, which DFT may not use (36 atoms): 12 s on 4 vCPUs (Intel Xeon).", "r²SCAN single point (36 atoms, 25 k-points, spin-polarised): 21 s on 4 vCPUs (AMD EPYC).", "r²SCAN single point (36 atoms, 108 k-points): 9 s on 16 vCPUs (AMD EPYC).", "r²SCAN relaxation (36 atoms, 25 k-points, 6 steps): 12 s on 16 vCPUs (AMD EPYC).", "r²SCAN single point with band energies, 2 runs (36 atoms, 25 k-points): 7 s (bands at 11 k-points) and 13 s (bands at 36 k-points) on 16 vCPUs (AMD EPYC).", "r²SCAN single point with band energies (36 atoms, 25 k-points, bands at 7 k-points): 12 s on 4 vCPUs (AMD EPYC).", "Together these used 14 vCPU-minutes."]}}